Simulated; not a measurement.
{"formula": "CaMgCu", "space_group": "Cmcm", "property": "electric field gradients and quadrupole couplings", "method": {"name": "r²SCAN", "program": "dft", "known_error": "In our tests on 74 crystals, 83 quadrupole couplings of various elements lay typically 10% from the measured ones, and within 25% four times in five, though small ones can be far off."}, "notes": ["The gradients are for atoms at rest. Vzz is the tensor's principal value of largest size. A coupling is the size of eQVzz/h, for the isotope's tabulated quadrupole moment Q (Stone, IAEA, INDC(NDS)-0833, 2021)."], "caution": "Some of these results are doubtful; see the notes after them.", "structure": {"cell": {"a": 4.314, "b": 10.667, "c": 5.943}, "sites": [["Ca", "4c", 0, 0.2933, 0.25], ["Mg", "4a", 0, 0, 0], ["Cu", "4c", 0, 0.5797, 0.25]], "relaxed_in": "r²SCAN", "starting_structure": "a calculated one from the Alexandria database"}, "values": {"sites": {"Ca": {"Vzz_1e21_V_per_m2": -1.1, "asymmetry": 0.77, "isotope": "43Ca", "quadrupole_coupling_size_MHz": 1.08, "highest_NQR_line_MHz": 0.218}, "Mg": {"Vzz_1e21_V_per_m2": 1.5, "asymmetry": 0.09, "isotope": "25Mg", "quadrupole_coupling_size_MHz": 7.19, "highest_NQR_line_MHz": 2.15}, "Cu": {"Vzz_1e21_V_per_m2": 1.78, "asymmetry": 0.47, "Vzz_axis": "along b (towards a neighbouring Ca)", "isotope": "63Cu", "quadrupole_coupling_size_MHz": 9.47, "highest_NQR_line_MHz": 4.91}}}, "ground_state": {"method": "r²SCAN", "program": "dft", "energy_above_hull_meV_per_atom": 32, "magnetic_order": "none"}, "notes_on_the_results": {"notes": ["By Löwdin's projections, Cu's d orbitals hold 9.82 electrons, and dxy + dx²−y² − (dxz + dyz)/2 − dz² is 0.00, with z along the axis of Vzz. These counts move charge from anions to cations, so they compare only between sites with like neighbours, and to about 0.03 electron. A positive imbalance makes Vzz more positive, but uneven p orbitals, which aren't counted, often outweigh it.", "At Ca and Mg, a coarser mesh of k-points may change the gradient by up to a quarter, or by 0.04 × 10²¹ V/m² where it is small.", "The remaining notes are on the crystal's structure and ground state.", "Another structure of this formula, one from Alexandria in space group Pnma, lies 15 meV per atom below the crystal."]}, "run_times": {"this_property": ["r²SCAN single point with electric field gradients, 2 runs (6 atoms): 11 s (1,536 k-points) and 12 s (2,880 k-points) on 16 vCPUs (AMD EPYC).", "r²SCAN single point (6 atoms, 672 k-points): 33 s on 4 vCPUs (Intel Xeon).", "Together these used 8.3 vCPU-minutes."]}}